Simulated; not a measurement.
{"film": "Al3Sc", "face": "Al₃Sc(111)", "precursor": "ScCp2Cl", "co_reactants": ["AlH3(N(CH3)3)"], "abbreviations": {"CpH": "cyclopentadiene, C5H6", "Cp": "cyclopentadienyl, C5H5"}, "about": "A calculated cycle of thermal atomic layer deposition (ALD), in growth on one face of the film itself, so it says nothing of nucleation on another material. Its values are calculated, and use a measurement only where they say so. The precursor and the process may never have been tried, and volatility wasn't calculated. * marks an adsorbed species, (g) a gas and (s) a solid. Formulas show which atoms are joined, and no multiple bonds.", "caveat": "In rev-vdW-DF2's tests of this slab with Cl, CO and an adatom, a finer k-mesh than the energies' moved an energy of adsorption by up to 0.03 eV (2.3%), a wider cell (where the site was the same) by 0.04 eV (2.8%), and more held layers by 0.11 eV (7.6%), where the percentages are of those energies' mean size.", "series": ["Thermal ALD on Al₃Sc(111) with AlH3(N(CH3)3), in which the metal's precursor changes", "Thermal ALD on Al₃Sc(111) from ScCp2Cl, in which the co-reactant changes", "Thermal ALD from ScCp2Cl and AlH3(N(CH3)3), in which the film or its face changes"], "conditions": "ScCp2Cl at 10 Pa for 2 s, then AlH3(N(CH3)3) at 100 Pa for 10 s, each followed by 5 s in vacuum. Single ScCp2Cl units are in equilibrium with larger molecules, which are taken to land as such units with no barrier.", "method": {"slab": "The slab was cut from the crystal at rev-vdW-DF2's lattice (a = 4.094 Å), and is 7.3 Å thick, with its lowest 50% of atoms held and Al and Sc outermost. In rev-vdW-DF2 it had the lowest surface energy of 9 endings of 5 low-index faces that aren't polar, each in its smallest cell, at chemical potentials midway between those of the film's equilibria with its two neighbouring solids.", "dft": "Plane-wave PAW DFT in our DFT code. Each adsorbed fragment and each step was calculated alone on a slab about 11 to 14 Å wide. Learned potentials proposed poses and paths, and rev-vdW-DF2 gave the structures and the adsorbates' harmonic vibrations. r²SCAN+rVV10, optB88-vdW and RPBE are single points on those. optB88-vdW is close kin to rev-vdW-DF2, so their agreement shows little. RPBE has no dispersion, and can leave a molecule unbound on those structures, which acts as a false barrier to its landing, so its kinetics means little for bulky precursors.", "network": "The steps were listed by rule: the loss of each ligand, the scissions of small fragments, chosen transfers of H and of ligands, and the ways to volatile products. A step outside that list may be faster. A metal complex or silane that any of our cycles doses is taken only in the pose in which it lands, even where a step makes it on the face. Some have a form that is lower by 0.2 to about 2 eV, so such a step can be far too slow. A larger ligand breaks down only by the one or two routes that a rough search with the learned potential PET-MAD found easiest, and takes H in one order. That choice matters: for one Ru precursor, adding other cycles' carbon fragments cut the growth 7 to 600 times, and the precursor's own deposition thousands of times. The co-reactant by itself runs on all this cycle's steps, which depend on the precursor's ligands, so its own deposit, and whether growth counts as self-limited, can differ greatly between cycles on one face.", "rates": "Harmonic transition-state theory, on the adsorbates' own modes less a saddle's lowest, with those under 50 cm⁻¹ raised to that, and ideal gases with their full entropy. There's no tunnelling, and equivalent paths count once. Diffusion and a molecule's landing in its adsorbed state are assumed to have no barrier. An atom joins or leaves a solid, with no barrier, as a bare adatom. On a flat face a lone one usually lies well above the solid, so the last ligand may leave more easily at a real step or island. A metal atom can also do so with one of the face's O, as at a kink, and in a further run with one halogen. Either can give etching, which may or may not be real. Where DFT's layers of a compound film's own elements, or of Al or Zn, gather into islands, atoms also pass straight between those and the solids, which can speed etching as well as growth, though a step's values are a lone adatom's. Other atoms first have to leave theirs.", "simulation": "Our own mean-field rate equations, with 15 sites a nm² and nothing fitted to measurements, ran from the clean face for up to 100 cycles. Residues can go on building up for thousands, so even a growth that isn't marked as still changing may later fall, or stop. By-products never return, one with a metal, Si or B but no C or H leaves no faster than its vapour pressure in that functional allows (where it isn't also a reactant, and the calculated solids and 100 Pa of O2 can make it up; RPBE's is often many powers of ten above the others', and can give false etching), and the face keeps its structure. In a cycle, residues stay on top and block the face, and a solid that their chemical potentials favour is only noted. The precursor was also run by itself, on the steps that all its cycles on this face share, and once more with its metal's carbides, nitrides, oxides and phosphides free to grow and one atomic layer of the film within reach. Any carbon of its own can also become graphite, with no barrier, in a third such run, and in no other. In those three its own O, and its N except on a nitride, are crowded as its other fragments are. No other solid has a surface of its own, so the model can miss the growth of an oxide that ends a real window. The cycles ended sooner only where they repeated exactly, or were very slow to integrate. Any others are marked as still changing if their deposit varied by over 5% plus 0.005 atoms a nm² in the last 30, unless they swing. A swing's mean can depend on the time steps. The metal and each calculated compound of the film's two elements can grow, with no barrier to nucleation or to mixing, though a bare metal atom reaches a compound only through its pure solid, and one atomic layer of the earlier film can react in each cycle, or in the whole of a reactant's run by itself. Many windows rest on that depth. Bare foreign adatoms that are under 1e-20 a site name no solid, unless the face also holds islands of them, or bare carbon chains.", "crowding": "A fragment's binding weakens as in DFT's layers of it, or of one with the same two or more atoms other than H, and steeply beyond the densest, which a small cell can make too sharp for a large ligand. Any other, and NH3, is raised by the layer's spreading pressure times its van der Waals footprint, and if it's volatile by at most its binding. Any attraction in DFT's layers is left out, unless single atoms gather into islands. A gas with a calculated vapour pressure counts as volatile above 1e-4 Pa, a sharp switch that can itself start or stop the growth. Only this cycle's own layers lend their curves, so another cycle on this face may crowd the same fragment differently. A molecule that may lie on top of the layer takes almost no room, so one that evaporates slowly can pile up past a layer. A metal complex's saddle is raised as its reactants are, and any other by the mean of its two sides. There are no hydrogen bonds between unlike species, so NH3 and H2O are hindered too much. In 5678 of our rev-vdW-DF2 calculations of a fragment or a saddle in a layer of another, made after this rule was chosen, the mean rise was 0.52 eV, and 0.80 eV by this rule, whose mean error was 0.50 eV (77% of the rises' mean size). 40% of those layers were of O, CO, Cl or F, and 75% on pure metals. A full layer can jam, since a step's products need their whole size in it, which can give a false lack of growth. Growth can be very sensitive to those sizes: making one residue 7% smaller cut one cycle's a hundredfold, and giving fragments that differ only in H their own sizes, in place of one, moved some onsets by over 200 K, in several functionals alike. The model also assumes that H crowds only H, that bare metal atoms crowd only each other, that a co-reactant's own O, N, halogen, Si, B, Al or Zn species crowd only each other (but for O beside a halide or oxide precursor), and that all the rest crowd each other. In DFT's layers those groups do crowd each other. The assumption stands in for a real layer's defects and for reactions on top of it, so the groups' amounts can add up to more than a real face holds. One further run has a single group. Where a layer was calculated in two cells, and its lone fragment binds more strongly in the wider one than in the narrower, that gain is left out, as is any smaller repulsion. Once off its Al, the alane's amine is crowded with the precursor's residues, on its own layer's curve, but is raised by at most its binding."}, "checks_against_measurements": ["This model missed our pass mark against published processes (70% of each outcome right, and temperatures within 50 K, better than guessing their median and 75% in order). So did an earlier version, whose cases guided its changes. It ran at its own doses, on flat faces, and is fitted to no case, but wasn't built blind to any. Growth counted, self-limited or not, at any temperature that the paper tried, unless one foreign solid stayed favoured. The figures are rev-vdW-DF2's. Its new cases are too few for a pass. Of 6 processes that grew the metal, it grew it in 3, but all of those are just old cases with one more dose. In 6 that grew an oxide or a nitride, it grew no metal, but nothing else either. For 7 precursors, its temperatures of decomposition were a mean 219 K from the published ones (42% of the absolute temperature; +162 K with its sign), or 120 K (23%; +40 K) if their carbon can become graphite, against 85 K for guessing their median. Many of the published ones are only upper bounds, and one is disputed. On the old cases, which are no test of the changes, it grew the metal in 19 of the 24 that did (RPBE in 4, and rev-vdW-DF2 in 2 if every adsorbate crowds every other), and wrongly in 3 of the 11 that didn't. It was off by 78 K (16%; +58 K) in 18 lowest reported temperatures of growth, against 47 K for guessing, and by 267 K (50%; +255 K) in 8 of decomposition, or 126 K (24%; +37 K) with graphite, against 86 K. Temperatures outside 50 to 650 °C count as those ends, and without graphite 9 of the 15 precursors didn't decompose below 650 °C. Most of the processes that grew the metal burn the ligands of Ru, Rh or Ir, and none confirms the model's growth from a chloride, or of a silicide or an aluminide.", "Against the tabulated enthalpies of 26 whole reactions of 12 precursors (halides, carbonyls and RuO₄), for each molecule of precursor, the mean absolute error was 1.57 eV (47% of the mean size) in rev-vdW-DF2, 1.59 (47%) in r²SCAN+rVV10, 1.94 (57%) in optB88-vdW and 1.76 (52%) in RPBE. Every one was too far uphill in every method, so the methods' spread doesn't show this error. VASP repeated three of them in all but RPBE, and was a further 0.05 to 0.36 eV uphill (2% to 13% of the error). In rev-vdW-DF2, 93 differences between them of over 0.3 eV (5.1 on average) were 15% off, and 95% had the right sign. So rev-vdW-DF2 missed our pass mark (0.5 eV and 15%). For 3 that burn two precursors' ligands, the mean absolute error was 5.53 eV (8.9% of the mean size) in rev-vdW-DF2, 4.46 (7.1%) in r²SCAN+rVV10, 5.67 (9.1%) in optB88-vdW and 4.88 (7.8%) in RPBE. So rev-vdW-DF2 missed our pass mark (the same).", "Against 15 barriers of small molecules on Ru, Rh, Ir and NiAl, derived from measurements (three are those of functionals that match molecular beams, one of them RPBE), the mean absolute error was 0.41 eV (46% of the mean size) in rev-vdW-DF2, 0.50 (55%) in r²SCAN+rVV10, 0.35 (39%) in optB88-vdW and 0.16 (18%) in RPBE. On average rev-vdW-DF2 put the 7 from the gas 0.56 eV (77%) too low, the 5 splittings on the surface 0.29 eV (31%) too low and the 3 recombinations 0.28 eV (22%) too high. In rev-vdW-DF2, 29 differences between them of over 0.2 eV (0.87 on average) were 58% off, and 86% had the right sign. So rev-vdW-DF2 missed our pass mark (0.2 eV and 25%, with differences under 50% off and 85% right in sign). RPBE met it. Trends between faces are barely tested. No measured case had a halogen, a precursor or a large ligand, or was on Mo or a silicide.", "Against 9 binding energies of H, O and small molecules on Ru, Rh and Ir, derived from measurements, the mean absolute error was 0.33 eV (29% of the mean size) in rev-vdW-DF2, 0.49 (43%) in r²SCAN+rVV10, 0.33 (29%) in optB88-vdW and 0.29 (25%) in RPBE. In rev-vdW-DF2, all of them were too strong. RPBE's error is mostly that of NH₃ and two alkanes, which it binds too weakly or not at all. In rev-vdW-DF2, 7 differences between them of over 0.2 eV (0.61 on average) were 25% off, and 100% had the right sign. So rev-vdW-DF2 missed our pass mark (0.2 eV and 25%, with differences under 50% off and 85% right in sign). Trends between faces are barely tested. No measured case had a halogen, a precursor or a large ligand, or was on Mo or a compound."], "this_network": {"fragments": 98, "steps": {"with a saddle": 137, "with no saddle on their lowest proposed path": 4, "with an estimated top": 6, "dropped, since a fragment of theirs falls apart by itself": 1}, "layers": 18}, "how_steps_are_given": "Each functional's list is the reaction energy and the barrier (electronic, in eV), and log10 of the rate constant per second at 200, 300 and 400 °C. All are for the bare face, and count from reactants that lie apart, so crowding changes them. A rate is the constant times each reactant's coverage, and a landing's is for one site at its dose's pressure. The bonds and the prefactor are rev-vdW-DF2's, and the prefactor goes with the electronic barrier at 300 °C. The lists of fastest steps rank only scissions, chosen transfers and desorption, and not additions or most other reverse steps, which may be faster.", "cycle": {"simulation": "rev-vdW-DF2's at 350 °C", "outcome": "the cycles deposit an excess of the co-reactant's metal, off the film's composition, with solid AlN favoured; the co-reactant by itself, from the clean face, goes on depositing its own metal", "its last cycle's balance for each Sc atom, to two figures, without traces but with side reactions, which an endless supply of gas can make huge": "1.2 ScCp2Cl(g) + 180000 AlH3(N(CH3)3)(g) → 0.99 Al3Sc(s) + 180000 Al(s) + 0.2 ScCl3(g) + 0.6 AlCl(g) + 1.9 CpH(g) + 180000 N(CH3)3(g) + 1.1 C2H4(g) + 0.13 C2H2(g) + 260000 H2(g)", "route": "One closed route along that cycle's net flows, for one unit of Al3Sc. Others run beside it, so its net reaction needn't be the balance.", "net": {"reaction": "ScCp2Cl(g) + 4 AlH3(N(CH3)3)(g) → Al3Sc(s) + AlCl(g) + 2 CpH(g) + 4 N(CH3)3(g) + 5 H2(g)", "electronic energy, and free energy at 200, 300 and 400 °C with each gas at 1 bar, in eV": {"rev-vdW-DF2": [2.9, -1.51, -2.38, -3.26], "r²SCAN+rVV10": [3.61, -0.8, -1.67, -2.55], "optB88-vdW": [3.63, -0.78, -1.65, -2.52], "RPBE": [1.61, -2.8, -3.68, -4.55]}, "agreement": "The functionals agree on the sign at 300 °C, where they differ by up to 2.03 eV, or 87% of its mean size.", "by_other_methods": {"about": "Enthalpy at 298 K, partly from measurement. The gases and the solid's free atoms are in each method, in Gaussians, with rev-vdW-DF2's vibrations. The atoms condense by their elements' measured enthalpies of sublimation (CRC Handbook, 2000), and a compound forms from its elements in rev-vdW-DF2. It has no spin–orbit coupling, whose lowering of a heavy atom would put deposition further downhill. No rate or simulation uses it. Against the tabulated enthalpies of 12 reductions of gaseous halides and oxides by H₂, the mean absolute error was 0.46 eV (20% of the mean size) in ωB97M-V, 0.55 (23%) in ωB97M(2) and 0.35 (15%) in CCSD(T). So ωB97M-V missed our pass mark (0.5 eV and 15%). On the 26 reactions by which the slabs' methods were checked, the mean absolute error was 0.72 eV (21% of the mean size) in ωB97M-V, 0.85 (25%) in ωB97M(2) and 0.32 (9.4%) in CCSD(T). On the 3 that burn ligands, the mean absolute error was 1.68 eV (2.7% of the mean size) in ωB97M-V, 1.68 (2.7%) in ωB97M(2) and 0.32 (2.1%) in CCSD(T) (on the 1 that gave a value). No scored case had Rh or Ir.", "enthalpy_at_25_°C_eV": {"CCSD(T)": 3.66, "ωB97M-V": 3.46, "ωB97M(2)": 3.66}}}, "doses": [{"dose": "ScCp2Cl", "sum": "Al(s) + ScCp2Cl(g) → Sc(cyclo[CCHCHCHCH])* + AlCl(g) + cyclo[CCCHCHCH]* + 3/2 H2(g)", "steps": [{"step": "ScCp2Cl(g) → ScCp2Cl*", "rev-vdW-DF2": [-1.4, 0.0, 2.9, 3.7, 3.7], "r²SCAN+rVV10": [-1.41, 0.0, 2.2, 3.5, 3.7], "optB88-vdW": [-1.51, 0.0, 2.3, 3.5, 3.7], "RPBE": [-0.16, 0.0, 0.2, 0.1, 0.1]}, {"step": "ScCp2Cl* → Sc(cyclo[CCHCHCHCH])CpCl* + H*", "rev-vdW-DF2": [-0.92, 0.59, 7.9, 8.7, 9.3], "r²SCAN+rVV10": [-0.94, 0.58, 8.0, 8.8, 9.3], "optB88-vdW": [-0.83, 0.68, 7.0, 7.9, 8.6], "RPBE": [-0.19, 1.12, 2.3, 4.0, 5.3], "bonds_at_the_saddle": "C–H 1.34 Å", "log10_prefactor": 13.9}, {"step": "Sc(cyclo[CCHCHCHCH])CpCl* → ScCpCl* + cyclo[CCHCHCHCH]*", "rev-vdW-DF2": [0.24, 0.66, 5.6, 6.9, 7.7], "r²SCAN+rVV10": [0.19, 0.67, 5.5, 6.8, 7.7], "optB88-vdW": [0.24, 0.65, 5.8, 7.0, 7.9], "RPBE": [-0.07, 0.49, 7.4, 8.3, 9.0], "bonds_at_the_saddle": "Sc–C 3.43 Å", "log10_prefactor": 12.7}, {"step": "ScCpCl* → Sc(Cp)* + Cl*", "rev-vdW-DF2": [0.72, 0.73, 4.9, 6.2, 7.1], "r²SCAN+rVV10": [0.74, 0.76, 4.5, 5.9, 6.9], "optB88-vdW": [0.76, 0.77, 4.4, 5.8, 6.8], "RPBE": [0.78, 0.82, 3.9, 5.4, 6.5], "bonds_at_the_saddle": "Sc–Cl 4.56 Å", "log10_prefactor": 12.6}, {"step": "Sc(Cp)* → Sc(cyclo[CCHCHCHCH])* + H*", "rev-vdW-DF2": [0.12, 1.15, 2.2, 4.0, 5.3], "r²SCAN+rVV10": [0.14, 1.26, 1.0, 3.0, 4.5], "optB88-vdW": [0.14, 1.18, 1.8, 3.7, 5.1], "RPBE": [0.51, 1.38, -0.2, 2.0, 3.6], "bonds_at_the_saddle": "C–H 1.72 Å", "log10_prefactor": 14.1}, {"step": "cyclo[CCHCHCHCH]* → cyclo[CCCHCHCH]* + H*", "rev-vdW-DF2": [-0.12, 1.28, 0.8, 3.0, 4.5], "r²SCAN+rVV10": [-0.16, 1.32, 0.5, 2.7, 4.2], "optB88-vdW": [-0.16, 1.3, 0.7, 2.8, 4.3], "RPBE": [0.02, 1.38, -0.2, 2.1, 3.8], "bonds_at_the_saddle": "C–H 1.64 Å", "log10_prefactor": 14.3}, {"step": "Al(s) → Al*", "reaction_energy_eV": {"rev-vdW-DF2": 0.05, "r²SCAN+rVV10": 0.04, "optB88-vdW": -0.02, "RPBE": 0.1}}, {"step": "Al* + Cl* → AlCl*", "rev-vdW-DF2": [0.08, 0.31, 9.5, 10.1, 10.5], "r²SCAN+rVV10": [0.01, 0.44, 8.1, 8.9, 9.5], "optB88-vdW": [0.09, 0.29, 9.7, 10.3, 10.7], "RPBE": [-0.24, 0.25, 10.1, 10.6, 10.9], "bonds_at_the_saddle": "Al–Cl 2.91 Å", "log10_prefactor": 12.8}, {"step": "AlCl* → AlCl(g)", "rev-vdW-DF2": [2.0, 2.0, -4.9, -1.3, 1.1], "r²SCAN+rVV10": [2.52, 2.52, -10.4, -5.9, -2.7], "optB88-vdW": [1.95, 1.95, -4.3, -0.8, 1.6], "RPBE": [1.8, 1.8, -2.7, 0.4, 2.7], "log10_prefactor": 16.3}, {"step": "2 H* → H2*", "times": "3/2", "note": "Its top is the highest of several saddles.", "rev-vdW-DF2": [0.59, 1.05, 2.3, 4.3, 5.6], "r²SCAN+rVV10": [0.71, 1.14, 1.3, 3.5, 4.9], "optB88-vdW": [0.6, 1.1, 1.8, 3.8, 5.2], "RPBE": [0.52, 1.03, 2.5, 4.4, 5.8], "bonds_at_the_saddle": "H–H 1.01 Å", "log10_prefactor": 13.5}, {"step": "H2* → H2(g)", "times": "3/2", "rev-vdW-DF2": [0.28, 0.28, 11.8, 12.1, 12.3], "r²SCAN+rVV10": [0.3, 0.3, 11.5, 11.9, 12.2], "optB88-vdW": [0.27, 0.27, 11.9, 12.2, 12.4], "RPBE": [0.09, 0.09, 13.0, 13.1, 13.1], "log10_prefactor": 14.6}]}, {"dose": "AlH3(N(CH3)3)", "sum": "4 AlH3(N(CH3)3)(g) + Sc(cyclo[CCHCHCHCH])* + cyclo[CCCHCHCH]* → Al3Sc(s) + Al(s) + 2 CpH(g) + 4 N(CH3)3(g) + 7/2 H2(g)", "steps": [{"step": "AlH3(N(CH3)3)(g) → AlH3(N(CH3)3)*", "times": "4", "rev-vdW-DF2": [-1.5, 0.0, 4.9, 4.9, 4.9], "r²SCAN+rVV10": [-1.63, 0.0, 4.9, 4.9, 4.9], "optB88-vdW": [-1.5, 0.0, 4.9, 4.9, 4.9], "RPBE": [-0.69, 0.0, 4.9, 4.9, 4.9]}, {"step": "AlH3(N(CH3)3)* → AlH2(N(CH3)3)* + H*", "times": "4", "note": "Its lowest proposed path had no saddle. Any further barrier is the height of a pose on that path over the lowest one.", "rev-vdW-DF2": [-0.47, 0.0, 13.0, 13.1, 13.1], "r²SCAN+rVV10": [-0.5, 0.0, 13.0, 13.1, 13.1], "optB88-vdW": [-0.45, 0.0, 13.0, 13.1, 13.1], "RPBE": [-0.44, 0.0, 13.0, 13.1, 13.1], "log10_prefactor": 13.1}, {"step": "AlH2(N(CH3)3)* → AlH(N(CH3)3)* + H*", "times": "4", "rev-vdW-DF2": [-0.03, 0.39, 9.3, 10.0, 10.4], "r²SCAN+rVV10": [-0.12, 0.34, 9.9, 10.5, 10.8], "optB88-vdW": [0.01, 0.45, 8.8, 9.5, 10.0], "RPBE": [0.03, 0.42, 9.1, 9.8, 10.3], "bonds_at_the_saddle": "Al–H 1.98 Å", "log10_prefactor": 13.4}, {"step": "AlH(N(CH3)3)* → Al(N(CH3)3)* + H*", "times": "4", "rev-vdW-DF2": [-0.27, 0.31, 10.3, 10.9, 11.2], "r²SCAN+rVV10": [-0.46, 0.19, 11.6, 11.9, 12.1], "optB88-vdW": [-0.26, 0.33, 10.1, 10.6, 11.0], "RPBE": [-0.33, 0.32, 10.2, 10.7, 11.1], "bonds_at_the_saddle": "Al–H 2.30 Å", "log10_prefactor": 13.6}, {"step": "Sc(cyclo[CCHCHCHCH])* → Sc* + cyclo[CCHCHCHCH]*", "note": "Its top is the highest of several saddles.", "rev-vdW-DF2": [1.2, 1.77, -6.0, -2.7, -0.4], "r²SCAN+rVV10": [1.34, 2.02, -8.7, -4.9, -2.3], "optB88-vdW": [1.21, 1.75, -5.8, -2.5, -0.2], "RPBE": [1.36, 1.96, -8.1, -4.4, -1.8], "bonds_at_the_saddle": "Sc–C 3.63 Å", "log10_prefactor": 12.8}, {"step": "Al(N(CH3)3)* → Al* + N(CH3)3*", "times": "4", "rev-vdW-DF2": [0.03, 0.62, 7.4, 8.5, 9.2], "r²SCAN+rVV10": [0.16, 0.83, 5.1, 6.6, 7.7], "optB88-vdW": [0.01, 0.6, 7.6, 8.6, 9.4], "RPBE": [0.2, 0.52, 8.5, 9.4, 10.0], "bonds_at_the_saddle": "Al–N 3.21 Å", "log10_prefactor": 13.9}, {"step": "cyclo[CCCHCHCH]* + H* → cyclo[CCHCHCHCH]*", "rev-vdW-DF2": [0.12, 1.4, -1.3, 1.3, 3.1], "r²SCAN+rVV10": [0.16, 1.47, -2.1, 0.6, 2.5], "optB88-vdW": [0.16, 1.46, -1.9, 0.8, 2.7], "RPBE": [-0.02, 1.35, -0.8, 1.7, 3.4], "bonds_at_the_saddle": "C–H 1.64 Å", "log10_prefactor": 13.6}, {"step": "N(CH3)3* → N(CH3)3(g)", "times": "4", "rev-vdW-DF2": [1.02, 1.02, 6.6, 8.2, 9.4], "r²SCAN+rVV10": [1.1, 1.1, 5.8, 7.6, 8.8], "optB88-vdW": [1.09, 1.09, 5.9, 7.6, 8.9], "RPBE": [0.22, 0.22, 13.0, 13.1, 13.1], "log10_prefactor": 17.2}, {"step": "2 H* → H2*", "times": "7/2", "values": "as above"}, {"step": "H2* → H2(g)", "times": "7/2", "values": "as above"}, {"step": "Sc* → Sc(s)", "reaction_energy_eV": {"rev-vdW-DF2": -0.43, "r²SCAN+rVV10": -0.4, "optB88-vdW": -0.45, "RPBE": -0.41}}, {"step": "1/3 Sc(s) + Al* → 1/3 Al3Sc(s)", "times": "3", "reaction_energy_eV": {"rev-vdW-DF2": -0.69, "r²SCAN+rVV10": -0.7, "optB88-vdW": -0.63, "RPBE": -0.69}}, {"step": "Al* → Al(s)", "reaction_energy_eV": {"rev-vdW-DF2": -0.05, "r²SCAN+rVV10": -0.04, "optB88-vdW": 0.02, "RPBE": -0.1}}, {"step": "ScCp2* → Sc(Cp)* + (Cp)*", "times": "2", "rev-vdW-DF2": [-0.07, 0.57, 6.9, 8.0, 8.7], "r²SCAN+rVV10": [-0.07, 0.66, 5.9, 7.2, 8.1], "optB88-vdW": [-0.05, 0.58, 6.8, 7.9, 8.7], "RPBE": [-0.24, 0.45, 8.2, 9.0, 9.6], "bonds_at_the_saddle": "Sc–C 4.16 Å", "log10_prefactor": 13.0}, {"step": "Sc(Cp)* + cyclo[CCHCHCHCH]* → Sc(cyclo[CCHCHCHCH])(Cp)*", "times": "2", "note": "Its top is the highest of several saddles.", "rev-vdW-DF2": [-0.46, 0.56, 6.6, 7.6, 8.4], "r²SCAN+rVV10": [-0.5, 0.63, 5.8, 7.0, 7.8], "optB88-vdW": [-0.48, 0.56, 6.6, 7.6, 8.4], "RPBE": [-0.36, 0.62, 5.9, 7.1, 7.9], "bonds_at_the_saddle": "Sc–C 3.39 Å", "log10_prefactor": 12.5}, {"step": "Sc(cyclo[CCHCHCHCH])(Cp)* + H* → ScCp2*", "times": "2", "rev-vdW-DF2": [0.42, 1.24, 0.2, 2.5, 4.1], "r²SCAN+rVV10": [0.52, 1.33, -0.6, 1.8, 3.5], "optB88-vdW": [0.43, 1.29, -0.3, 2.1, 3.7], "RPBE": [0.29, 1.22, 0.5, 2.7, 4.3], "bonds_at_the_saddle": "C–H 1.35 Å", "log10_prefactor": 13.5}, {"step": "(Cp)* + H* → CpH*", "times": "2", "rev-vdW-DF2": [0.85, 1.19, 0.2, 2.4, 3.9], "r²SCAN+rVV10": [0.86, 1.19, 0.2, 2.4, 3.9], "optB88-vdW": [0.89, 1.27, -0.6, 1.7, 3.3], "RPBE": [0.85, 1.27, -0.6, 1.7, 3.3], "bonds_at_the_saddle": "C–H 1.44 Å", "log10_prefactor": 12.8}, {"step": "CpH* → CpH(g)", "times": "2", "rev-vdW-DF2": [1.23, 1.23, 5.1, 7.3, 8.8], "r²SCAN+rVV10": [1.31, 1.31, 4.3, 6.6, 8.2], "optB88-vdW": [1.2, 1.2, 5.5, 7.6, 9.0], "RPBE": [0.12, 0.12, 13.0, 13.1, 13.1], "log10_prefactor": 18.2}]}]}, "competing_reactions": {"fastest_steps_of_each_reactant_and_ligand": {"ScCp2Cl*": [{"step": "ScCp2Cl* → ScCpCl* + (Cp)*", "note": "Its top is the highest of several saddles.", "rev-vdW-DF2": [-0.8, 0.22, 10.4, 10.7, 11.0], "r²SCAN+rVV10": [-0.8, 0.26, 10.0, 10.4, 10.7], "optB88-vdW": [-0.7, 0.25, 10.1, 10.5, 10.8], "RPBE": [-0.57, 0.65, 5.8, 7.0, 7.8], "bonds_at_the_saddle": "Sc–C 2.44 Å", "log10_prefactor": 12.7}, {"step": "ScCp2Cl* → ScCp2* + Cl*", "rev-vdW-DF2": [-0.01, 0.23, 10.2, 10.5, 10.8], "r²SCAN+rVV10": [0.01, 0.25, 9.9, 10.4, 10.7], "optB88-vdW": [0.11, 0.29, 9.5, 10.0, 10.4], "RPBE": [0.45, 0.49, 7.5, 8.3, 8.9], "bonds_at_the_saddle": "Sc–Cl 3.58 Å", "log10_prefactor": 12.6}, {"step": "ScCp2Cl* + Al* → ScCp2* + AlCl*", "rev-vdW-DF2": [0.07, 0.42, 8.6, 9.3, 9.9], "r²SCAN+rVV10": [0.02, 0.53, 7.5, 8.4, 9.1], "optB88-vdW": [0.2, 0.47, 8.1, 8.9, 9.5], "RPBE": [0.21, 0.71, 5.6, 6.8, 7.7], "bonds_at_the_saddle": "Sc–Cl 4.34 Å, Cl–Al 2.79 Å", "log10_prefactor": 13.0}, {"step": "ScCp2Cl* → ScCp2Cl(g)", "rev-vdW-DF2": [1.4, 1.4, 3.4, 5.9, 7.5], "r²SCAN+rVV10": [1.41, 1.41, 3.3, 5.8, 7.4], "optB88-vdW": [1.51, 1.51, 2.2, 4.9, 6.7], "RPBE": [0.16, 0.16, 13.0, 13.1, 13.1], "log10_prefactor": 18.2}], "AlH3(N(CH3)3)*": [{"step": "AlH3(N(CH3)3)* → AlH2(N(CH3)3)* + H*", "values": "as above"}, {"step": "AlH3(N(CH3)3)* → AlH3* + N(CH3)3*", "rev-vdW-DF2": [-0.04, 0.65, 7.0, 8.2, 9.0], "r²SCAN+rVV10": [-0.02, 0.76, 5.9, 7.2, 8.2], "optB88-vdW": [-0.02, 0.63, 7.3, 8.4, 9.2], "RPBE": [0.14, 0.52, 8.5, 9.4, 10.0], "bonds_at_the_saddle": "Al–N 3.50 Å", "log10_prefactor": 13.9}, {"step": "AlH3(N(CH3)3)* → AlH3(N(CH3)3)(g)", "rev-vdW-DF2": [1.5, 1.5, 1.8, 4.4, 6.2], "r²SCAN+rVV10": [1.63, 1.63, 0.4, 3.3, 5.3], "optB88-vdW": [1.5, 1.5, 1.8, 4.4, 6.2], "RPBE": [0.69, 0.69, 10.4, 11.5, 12.2], "log10_prefactor": 17.6}], "(Cp)*": [{"step": "(Cp)* → cyclo[CCHCHCHCH]* + H*", "rev-vdW-DF2": [0.12, 1.62, -2.6, 0.1, 2.0], "r²SCAN+rVV10": [0.05, 1.63, -2.7, 0.0, 1.9], "optB88-vdW": [0.1, 1.68, -3.2, -0.4, 1.6], "RPBE": [0.31, 1.75, -4.0, -1.0, 1.0], "bonds_at_the_saddle": "C–H 1.67 Å", "log10_prefactor": 14.3}], "N(CH3)3*": [{"step": "N(CH3)3* → N(CH3)3(g)", "values": "as above"}, {"step": "N(CH3)3* → CH3N(CH2)CH3* + H*", "rev-vdW-DF2": [-0.01, 1.23, 1.7, 3.7, 5.1], "r²SCAN+rVV10": [-0.04, 1.33, 0.7, 2.8, 4.4], "optB88-vdW": [0.0, 1.29, 1.1, 3.2, 4.7], "RPBE": [0.23, 1.42, -0.2, 2.1, 3.7], "bonds_at_the_saddle": "C–H 1.65 Å", "log10_prefactor": 14.6}]}, "the_precursor_alone": {"about": "One dose and purge of the precursor on the clean face at 400 °C, in rev-vdW-DF2's simulation.", "gases_given_off_less_taken_up_per_nm2": {"H2(g)": 6.0, "ScCp2Cl(g)": -1.6, "ScCl3(g)": 0.52, "C2H2(g)": 0.12, "CpH(g)": 0.014}, "left_on_each_nm2": {"C2*": 5.2, "Sc(cyclo[CCHCHCHCH])*": 0.5, "cyclo[CCCHCHCH]*": 0.33, "C*": 0.23, "Al*": 0.13}, "one_of_its_routes": "ScCp2Cl(g) → 2/3 Sc(cyclo[CCHCHCHCH])* + 1/3 ScCl3(g) + 4/3 cyclo[CCCHCHCH]* + 5/3 H2(g)", "steps": [{"step": "ScCp2Cl(g) → ScCp2Cl*", "values": "as above"}, {"step": "ScCp2Cl* → Sc(cyclo[CCHCHCHCH])CpCl* + H*", "times": "4/3", "values": "as above"}, {"step": "Sc(cyclo[CCHCHCHCH])CpCl* → ScCpCl* + cyclo[CCHCHCHCH]*", "times": "4/3", "values": "as above"}, {"step": "ScCpCl* → Sc(Cp)* + Cl*", "times": "2/3", "values": "as above"}, {"step": "ScCpCl* → ScCl* + (Cp)*", "times": "1/3", "note": "Its top is the highest of several saddles.", "rev-vdW-DF2": [0.93, 1.63, -4.6, -1.6, 0.5], "r²SCAN+rVV10": [1.09, 1.92, -7.7, -4.1, -1.6], "optB88-vdW": [0.99, 1.67, -5.0, -1.9, 0.3], "RPBE": [1.27, 1.96, -8.1, -4.4, -1.9], "bonds_at_the_saddle": "Sc–C 4.20 Å", "log10_prefactor": 12.8}, {"step": "ScCpCl* + (Cp)* → ScCp2Cl*", "times": "1/3", "note": "Its top is the highest of several saddles.", "rev-vdW-DF2": [0.8, 1.02, 1.4, 3.2, 4.6], "r²SCAN+rVV10": [0.8, 1.06, 1.0, 2.9, 4.3], "optB88-vdW": [0.7, 0.95, 2.2, 3.9, 5.1], "RPBE": [0.57, 1.22, -0.7, 1.5, 3.1], "bonds_at_the_saddle": "Sc–C 2.44 Å", "log10_prefactor": 12.3}, {"step": "Sc(Cp)* → Sc(cyclo[CCHCHCHCH])* + H*", "times": "2/3", "values": "as above"}, {"step": "cyclo[CCHCHCHCH]* → cyclo[CCCHCHCH]* + H*", "times": "4/3", "values": "as above"}, {"step": "ScCl* + Cl* → ScCl2*", "times": "1/3", "rev-vdW-DF2": [-0.86, 0.0, 12.4, 12.4, 12.4], "r²SCAN+rVV10": [-0.91, 0.02, 12.2, 12.2, 12.2], "optB88-vdW": [-0.89, 0.0, 12.5, 12.5, 12.4], "RPBE": [-0.91, 0.0, 12.5, 12.5, 12.5], "bonds_at_the_saddle": "Sc–Cl 3.76 Å", "log10_prefactor": 12.4}, {"step": "ScCl2* + Cl* → ScCl3*", "times": "1/3", "rev-vdW-DF2": [-0.65, 0.05, 11.9, 12.0, 12.1], "r²SCAN+rVV10": [-0.67, 0.07, 11.7, 11.9, 12.0], "optB88-vdW": [-0.69, 0.03, 12.1, 12.2, 12.2], "RPBE": [-0.68, 0.02, 12.2, 12.2, 12.3], "bonds_at_the_saddle": "Sc–Cl 3.60 Å", "log10_prefactor": 12.4}, {"step": "ScCl3* → ScCl3(g)", "times": "1/3", "rev-vdW-DF2": [2.97, 2.97, -13.3, -8.0, -4.3], "r²SCAN+rVV10": [3.12, 3.12, -14.9, -9.3, -5.4], "optB88-vdW": [3.06, 3.06, -14.2, -8.7, -4.9], "RPBE": [1.82, 1.82, -1.0, 2.2, 4.4], "log10_prefactor": 18.2}, {"step": "2 H* → H2*", "times": "5/3", "values": "as above"}, {"step": "H2* → H2(g)", "times": "5/3", "values": "as above"}]}, "by_thermodynamics": {"about": "Each reactant's most favourable overall reaction by itself or with the film, whatever its rate, among the calculated solids and this network's gases, by rev-vdW-DF2's free energy at 300 °C.", "ScCp2Cl": {"reaction": "22/5 Al3Sc(s) + ScCp2Cl(g) → 33/10 Al4C3(s) + 0.03333 Sc2C3(s) + 1/3 ScCl3(s) + 5 ScH2(s)", "electronic energy, and free energy at 200, 300 and 400 °C with each gas at 1 bar, in eV": {"rev-vdW-DF2": [-6.6, -5.93, -5.55, -5.18], "r²SCAN+rVV10": [-7.92, -7.25, -6.87, -6.5], "optB88-vdW": [-8.66, -7.99, -7.61, -7.24], "RPBE": [-1.02, -0.35, 0.03, 0.4]}, "agreement": "The functionals disagree on the sign at 300 °C, where they differ by up to 7.64 eV, or 152% of its mean size."}, "AlH3(N(CH3)3)": {"reaction": "Al3Sc(s) + AlH3(N(CH3)3)(g) → Al4C3(s) + ScN(s) + 6 H2(g)", "electronic energy, and free energy at 200, 300 and 400 °C with each gas at 1 bar, in eV": {"rev-vdW-DF2": [-2.34, -5.94, -6.46, -7.01], "r²SCAN+rVV10": [-2.58, -6.18, -6.71, -7.25], "optB88-vdW": [-2.86, -6.46, -6.99, -7.53], "RPBE": [-0.95, -4.55, -5.07, -5.62]}, "agreement": "The functionals agree on the sign at 300 °C, where they differ by up to 1.92 eV, or 30% of its mean size."}}, "decomposition_in_the_gas": {"method": "Single points in Gaussian bases in our DFT code, on PBE0-D3(BJ) structures, for the single steps that a search with the learned potential OrbMol-v2 found likeliest. Saddles have transition-state theory's rates, and bonds that break without one a ceiling, from rejoining at every collision. The rates are for 10 Pa of the vapour in 100 Pa of N2, and are forward ones alone, so less is lost where the products rejoin. Surfaces, chains and routes of several steps aren't counted, and can be far faster. Against 5 measured rates of silanes' and aluminium alkyls' eliminations at high pressure, the rates were off by a mean factor of 18.1 in ωB97M-V, 19.8 in PBE0-D3(BJ) and 86.0 in r²SCAN-D4. As free-energy barriers, in ωB97M-V, 8 differences between them of over 0.2 eV (0.68 on average) were 29% off, and 100% had the right sign. So ωB97M-V missed our pass mark (tenfold, with differences under 50% off and 85% right in sign). No transition metal's rate was checked, nor the slowing at low pressure. These rates aren't in the simulation.", "ScCp2Cl": {"fastest_at_400_°C": "ScCp2Cl → ScCpCl + Cp", "log10 of a ceiling on the calculated channels' forward rate per second at 200, 300 and 400 °C": {"ωB97M-V": [-24.9, -15.9, -10.5], "PBE0-D3(BJ)": [-24.1, -15.6, -10.2], "r²SCAN-D4": [-23.8, -15.5, -10.1], "ωB97M(2)": [-27.9, -18.3, -12.4], "CCSD(T)": [-27.6, -18.1, -12.3]}, "notes_on_the_results": {"doubts": ["The splitting of Sc2Cp4Cl2 isn't counted as decomposition. In ωB97M-V, under 0.1% of the formula units in 10 Pa are single ScCp2Cl at 100 °C, and 99.9% at 400 °C. The total lacks their reactions with each other, and the oligomers' own channels."]}}, "AlH3(N(CH3)3)": {"fastest_at_400_°C": "AlH3(N(CH3)3) → AlH3 + N(CH3)3", "log10 of a ceiling on the calculated channels' forward rate per second at 200, 300 and 400 °C": {"ωB97M-V": [2.3, 4.2, 5.3], "PBE0-D3(BJ)": [2.3, 4.2, 5.3], "r²SCAN-D4": [2.0, 4.1, 5.2], "ωB97M(2)": [2.2, 4.2, 5.3], "CCSD(T)": [2.1, 4.1, 5.3]}}}}, "simulated_growth": {"about": "Simulated every 25 °C. Growth is the metal's atoms a nm² in the last cycle, and counts from 0.15. It's unlimited, as in chemical vapour deposition, if it's over 30 or if a dose of the precursor by itself still deposits over a quarter as much after 200 to 1,900 s of it, on the shared steps, which lack any traps or routes that this cycle's add. That deposit may then still be changing, by tenfold or more. What one reactant deposits otherwise is named at about that share, and etching is a net loss of the metal. Such rates assume an endless supply of gas. Self-limited growth needn't be saturated, since the cycle may clear the residues that stop a reactant by itself. A window is where growth is self-limited, the metal's share of the deposit is within 9 at.% of the film's, the precursor doesn't go on depositing with its residues, and no foreign solid is named. One is named only if it's favoured at the end of every dose (in unlimited growth, of the precursor's), among the elements and the incomplete set of compounds, nearly all binary, that were calculated. The face also has to hold over one atom a nm² of each of its foreign elements, even if only in whole ligands, so a solid may be favoured within a window too. Of several, the one that gains most for each of its atoms is named, though another may be more stable. All four functionals put every checked deposition from a halide, a carbonyl or RuO4 too far uphill, by about half of its enthalpy's mean size, so a lack of growth, or etching, may be false even where they agree.", "doubt": "The precursor's carbon has no sink in the model's main runs, so any that stays shuts the face, and limits the growth by assumption. A lack of deposition by the precursor alone, or a window's upper end, is therefore no sign that it's stable. In the other limit, if its carbon can also become graphite with no barrier, which may be too easy, the precursor alone first goes on depositing at 350 °C in rev-vdW-DF2. Only bare C atoms and chains become graphite, so any other fragments can jam the face, and delay that by over 100 K. Near or below the simulated amounts of C* and N*, DFT's layers rebuild the face or react, so their saturation is unsure, and a real face may go on reacting.", "rev-vdW-DF2": {"outcomes": {"50 to 100 °C": "the cycles deposit an excess of the co-reactant's metal; the co-reactant by itself, from the clean face, goes on depositing its own metal", "125 to 250 °C": "the cycles deposit an excess of the co-reactant's metal, with solid Al4C3 favoured; the co-reactant by itself, from the clean face, goes on depositing its own metal", "275 °C": "the cycles deposit an excess of the co-reactant's metal, with solid Al4C3 favoured", "300 °C": "the cycles deposit an excess of the co-reactant's metal, with solid AlN favoured", "325 °C": "the cycles deposit an excess of the co-reactant's metal, with solid AlN favoured; the co-reactant by itself, from the clean face, goes on depositing its own metal", "350 to 650 °C": "the cycles deposit an excess of the co-reactant's metal, off the film's composition, with solid AlN favoured; the co-reactant by itself, from the clean face, goes on depositing its own metal"}, "°C": [100, 150, 200, 250, 300, 350, 400], "Sc in a cycle": [0, 0, 0, 0.019, 0.083, 0.2, 0.47], "Al in a cycle": [230000, 2000000, 9100000, 12000000, 6200, 34000, 76000], "Sc from the precursor alone, with no sink for its carbon": [0, 0, 0, 0, 0.0086, 0, 0], "Sc from the precursor alone, if its residues can form solids, and its carbon graphite, with no barrier": [0, 0, 0, 0, 0.021, 0.42, 2.7], "atoms from AlH3(N(CH3)3) alone, in one dose after a long exposure of the clean face": [230000, 2000000, 9000000, 8400000, 0, 99, 6000], "still_changing_in_the_last_cycle": "300 °C", "C left in broken ligands by its first dose": [7.6, 8.3, 8.2, 8.1, 9.6, 15, 15]}, "r²SCAN+rVV10": {"outcomes": {"50 to 100 °C": "the cycles deposit an excess of the co-reactant's metal; the co-reactant by itself, from the clean face, goes on depositing its own metal", "125 to 325 °C": "the cycles deposit an excess of the co-reactant's metal, with solid Al4C3 favoured; the co-reactant by itself, from the clean face, goes on depositing its own metal", "350 to 400 °C": "the cycles deposit an excess of the co-reactant's metal, with solid AlN favoured; the co-reactant by itself, from the clean face, goes on depositing its own metal", "425 to 650 °C": "the cycles deposit an excess of the co-reactant's metal, off the film's composition, with solid AlN favoured; the co-reactant by itself, from the clean face, goes on depositing its own metal"}, "°C": [100, 150, 200, 250, 300, 350, 400], "Sc in a cycle": [0, 0, 0, 0, 0, 0.052, 0.048], "Al in a cycle": [64000, 690000, 4200000, 12000000, 12000000, 11000000, 20000], "Sc from the precursor alone, with no sink for its carbon": [0, 0, 0, 0, 0, 0, 0.013], "Sc from the precursor alone, if its residues can form solids, and its carbon graphite, with no barrier": [0, 0, 0, 0, 0, 0, 0.1], "atoms from AlH3(N(CH3)3) alone, in one dose after a long exposure of the clean face": [64000, 690000, 4200000, 12000000, 29, 13, 27], "still_changing_in_the_last_cycle": "375 °C", "C left in broken ligands by its first dose": [7.0, 8.3, 8.2, 8.0, 7.6, 7.4, 11]}, "optB88-vdW": {"outcomes": {"50 to 100 °C": "the cycles deposit an excess of the co-reactant's metal; the co-reactant by itself, from the clean face, goes on depositing its own metal", "125 to 225 °C": "the cycles deposit an excess of the co-reactant's metal, with solid Al4C3 favoured; the co-reactant by itself, from the clean face, goes on depositing its own metal", "250 to 275 °C": "the cycles deposit an excess of the co-reactant's metal, with solid Al4C3 favoured", "300 °C": "the cycles deposit an excess of the co-reactant's metal, off the film's composition, with solid AlN favoured", "325 to 350 °C": "the cycles deposit an excess of the co-reactant's metal, with solid AlN favoured", "375 to 400 °C": "the cycles deposit an excess of the co-reactant's metal, with solid AlN favoured; the co-reactant by itself, from the clean face, goes on depositing its own metal", "425 to 650 °C": "the cycles deposit an excess of the co-reactant's metal, off the film's composition, with solid AlN favoured; the co-reactant by itself, from the clean face, goes on depositing its own metal"}, "°C": [100, 150, 200, 250, 300, 350, 400], "Sc in a cycle": [0, 0, 0, 0.011, 0.18, 0, 0.1], "Al in a cycle": [29000, 300000, 1800000, 6600000, 12000000, 1000, 43000], "Sc from the precursor alone, with no sink for its carbon": [0, 0, 0, 0, 0.011, 0, 0], "Sc from the precursor alone, if its residues can form solids, and its carbon graphite, with no barrier": [0, 0, 0, 0, 0.03, 0.33, 2.7], "atoms from AlH3(N(CH3)3) alone, in one dose after a long exposure of the clean face": [29000, 300000, 1800000, 0, 0, 0, 11], "still_changing_in_the_last_cycle": "325 to 350 °C", "C left in broken ligands by its first dose": [4.9, 8.2, 8.2, 7.9, 8.9, 12, 14]}, "RPBE": {"outcomes": {"50 to 650 °C": "the cycles deposit an excess of the co-reactant's metal; the co-reactant by itself, from the clean face, goes on depositing its own metal"}, "°C": [100, 150, 200, 250, 300, 350, 400], "Sc in a cycle": [0, 0, 0, 0, 0, 0, 0], "Al in a cycle": [19000, 180000, 1100000, 3800000, 7800000, 9500000, 9100000], "Sc from the precursor alone, with no sink for its carbon": [0, 0, 0, 0, 0, 0, 0], "Sc from the precursor alone, if its residues can form solids, and its carbon graphite, with no barrier": [0, 0, 0, 0, 0, 0, 0.0052], "atoms from AlH3(N(CH3)3) alone, in one dose after a long exposure of the clean face": [19000, 180000, 1100000, 3800000, 7800000, 9500000, 9100000], "C left in broken ligands by its first dose": [0, 0, 0, 0, 0, 0.006, 0.011]}, "rev-vdW-DF2, if every adsorbate crowds every other": {"50 to 175 °C": "the cycles deposit an excess of the co-reactant's metal; the co-reactant by itself, from the clean face, goes on depositing its own metal", "200 to 325 °C": "the cycles deposit an excess of the co-reactant's metal, with solid Al4C3 favoured; the co-reactant by itself, from the clean face, goes on depositing its own metal", "350 to 425 °C": "the cycles deposit an excess of the co-reactant's metal, off the film's composition; the co-reactant by itself, from the clean face, goes on depositing its own metal", "450 to 650 °C": "the cycles deposit an excess of the co-reactant's metal, off the film's composition, with solid AlN favoured; the co-reactant by itself, from the clean face, goes on depositing its own metal"}, "rev-vdW-DF2, if a metal atom can join or leave the film with one halogen, as at a kink": {"50 to 100 °C": "the cycles deposit an excess of the co-reactant's metal; the co-reactant by itself, from the clean face, goes on depositing its own metal", "125 to 250 °C": "the cycles deposit an excess of the co-reactant's metal, with solid Al4C3 favoured; the co-reactant by itself, from the clean face, goes on depositing its own metal", "275 °C": "the cycles deposit an excess of the co-reactant's metal, off the film's composition, with solid AlN favoured", "300 °C": "the cycles deposit an excess of the co-reactant's metal, with solid AlN favoured", "325 °C": "the cycles deposit an excess of the co-reactant's metal, with solid AlN favoured; the co-reactant by itself, from the clean face, goes on depositing its own metal", "350 to 650 °C": "the cycles deposit an excess of the co-reactant's metal, off the film's composition, with solid AlN favoured; the co-reactant by itself, from the clean face, goes on depositing its own metal"}}, "one_simulated_cycle": {"about": "Cycle 18 of rev-vdW-DF2's simulation at 350 °C, on each nm². Only the largest amounts are given.", "doses": [{"dose": "ScCp2Cl", "gases_given_off_less_taken_up": {"H2(g)": 1.5, "ScCp2Cl(g)": -0.23, "AlCl(g)": 0.12, "ScCl3(g)": 0.039, "C2H2(g)": 0.016}, "left_after_its_purge": {"N*": 16, "Al*": 14, "C2*": 4.5, "cyclo[CCCHCHCH]*": 0.68, "C*": 0.61, "Sc(cyclo[CCHCHCHCH])*": 0.41}, "change_in_solids": {"Al(s)": -0.45, "Al3Sc(s)": 0.11}}, {"dose": "AlH3(N(CH3)3)", "gases_given_off_less_taken_up": {"H2(g)": 52000, "AlH3(N(CH3)3)(g)": -34000, "N(CH3)3(g)": 34000, "CpH(g)": 0.37, "C2H4(g)": 0.22, "C2H2(g)": 0.0093}, "left_after_its_purge": {"N*": 16, "Al*": 14, "C2*": 2.4, "C*": 1.2, "cyclo[CCCHCHCH]*": 1.0, "Sc(cyclo[CCHCHCHCH])*": 0.34}, "change_in_solids": {"Al(s)": 34000, "Al3Sc(s)": 0.082}}]}, "simulated_window_up_to_400_°C": {"rev-vdW-DF2": "none", "r²SCAN+rVV10": "none", "optB88-vdW": "none", "RPBE": "none", "agreement": "No functional has one.", "rev-vdW-DF2, if every adsorbate crowds every other": "none", "rev-vdW-DF2, if a metal atom can join or leave the film with one halogen, as at a kink": "none"}}